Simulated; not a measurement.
{"formula": "CrB4", "space_group": "Immm", "property": "Bader charges", "method": {"name": "r²SCAN, with Bader's analysis of the density", "program": "our DFT code", "known_error": "In our tests on over 100 crystals, our DFT code's and VASP's mean charges of an element differed by 0.01 e in the median, and by about 0.3 e at most, in perchlorates, where our DFT code's match a calculation with all the electrons."}, "notes": ["A Bader charge is not an oxidation state: in a salt it's usually smaller, and in an alloy it also counts how the atoms share the space.", "Our own script averages the atoms' charges, and gives any maximum of the density on a bond between two like atoms of a non-metal or metalloid to those atoms.", "Electrons between the atoms, as in an electride, count as an atom's unless the density has a maximum there.", "The remaining notes are on the crystal's structure and ground state.", "A real form can lie above another if it is made at high pressure or temperature. DFT can also misrank two forms, as r²SCAN puts rutile above anatase, and hcp Co above bcc.", "r²SCAN puts the magnetic metals Cr, Fe and Co too low in energy beside many of their compounds, so one that has been made can seem unstable, most of all where that element is among its competing phases."], "caution": "The crystal's structure or ground state is in some doubt; see the notes after the results.", "values": {"mean_charges_e": {"Cr": 0.99, "B": -0.25}, "mean_basin_volumes_Å3": {"Cr": 7.7, "B": 7.3}}, "structure": {"cell": {"a": 2.85, "b": 4.731, "c": 5.46}, "sites": [["Cr", "2a", 0, 0, 0], ["B", "8l", 0, 0.1961, 0.3422]], "relaxed_in": "r²SCAN", "starting_structure": "a calculated one from the Materials Project"}, "ground_state": {"method": "r²SCAN", "program": "our DFT code", "energy_above_hull_meV_per_atom": 9, "magnetic_order": "none"}, "notes_on_the_results": {"notes": ["The remaining notes are on the crystal's structure and ground state.", "The crystal lies 9 meV per atom above another structure of this formula, one from the Materials Project in space group Pnnm."]}, "run_times": {"this_property": ["Our DFT code, r²SCAN single point with Bader charges (5 atoms, 2,592 k-points): 15 s on 4 vCPUs (AMD EPYC)."]}}